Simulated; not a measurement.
{"material": "HfSn on AlAs(001)", "family": "metallic compounds on III–V and II–VI semiconductors", "design": {"semiconductor": "AlAs", "face": "(001)", "contact": "HfSn"}, "name": "HfSn on AlAs(001)", "semiconductor": "AlAs", "semiconductor_face": "(001)", "contact": "HfSn", "contact_structure": "relaxed from COD 2310242", "contact_space_group": "P2_13", "spin": "none, so any magnetic order is left out", "terminating_element": null, "segregated_element": null, "method": "Periodic cells of alternating semiconductor and contact, each with two interfaces and its own orientation of the contact, which takes the strain. The learned potential PET-MAD chose each cell's endings and arrangement. Our DFT code then relaxed all but the semiconductor's middle in r²SCAN (PAW, 480 eV). A barrier joins r²SCAN's Fermi level to the bulk's HSE06 band edges through the electrostatic potential in that middle, with spin–orbit coupling in the valence edge. It and the interface energy are means of the cell's two interfaces. The interface energy is against the bulk semiconductor and the strained contact, whose strain energy is the learned potential's, at the chemical potentials given, which are in the middle of any range that is left free, and against the pure element for any added atoms. That with no reservoir has each cell at the potentials that favour it least, of those that the two crystals allow. A relaxation has settled once its forces are under 0.12 eV/Å and the next step promises under 0.03 eV, or once they are under 0.35 eV/Å and two steps have gained under 0.03 eV.", "check_against_measurements": {"summary": "This method failed its comparison with measurements on such contacts. Against 47 published barriers of cleanly laid contacts on III–V crystals, nearly all pure metals and two on an antimony-covered face, it was 0.30 eV off (root mean square), and 0.19 eV too low on average. The difference between two contacts on one crystal was 0.22 eV off, which is worse than the 0.17 eV of predicting none, though the difference between two semiconductors under one metal did beat that. These compounds, the ordered alloys and interface energies are unchecked. So these values are this method's, and aren't known to be a real contact's.", "properties": {}}, "notes": ["arsenic's chemical potential is against its layers as r²SCAN relaxed them, which lie much further apart than in grey arsenic", "every interface is clean and at 0 K; the search lets the outer 3 to 4 Å of each crystal mix, which for a reactive metal can take up most or all of the contact, as that may be only 11 Å thick", "the search is short and can miss the lowest arrangement, and the barriers have no image lowering or band bending", "the k-mesh is shifted to leave out the zone's centre, so states at a band's very edge aren't sampled; a negative barrier means that the Fermi level lies in the band, and its size is rough", "VASP supplied the band edges' small steps from the k-mesh to the true extrema, and the spin–orbit shift"], "caution": "Some of these results are doubtful; see the notes after them.", "electron_barrier_eV": 0.8, "hole_barrier_eV": 1.2, "hse06_band_gap_eV": 1.99, "interface_energy_J_per_m2": 0.59, "interface_energy_with_no_reservoir_J_per_m2": 1.0, "values_are": "means over the cells", "cells_without_a_result": 0, "barrier_standard_error_eV": 0.18, "barrier_standard_error_is": "from these cells' scatter", "chemical_potentials_against_the_elements_eV": {"Al": -0.63, "As": -0.63, "Hf": -0.36, "Sn": -0.36}, "cells": [{"contact_face": "(100)", "contact_strains_percent": [0.6, 0.6], "area_angstrom2": 64.4, "formula": "Al32As36Hf22Sn20", "electron_barrier_eV": 0.98, "hole_barrier_eV": 1.02, "interface_energy_J_per_m2": 0.52, "k_mesh": [4, 4, 1], "largest_force_eV_per_angstrom": 0.073, "relaxation_settled": true, "thickest_mixed_layer_angstrom": 0.3, "contact_atoms": 42, "contact_atoms_over_3.6_angstrom_from_the_semiconductors": 26, "structure_from_the_learned_potential": {"lattice_angstrom": [[8.028, 0.0, 0.0], [0.0, 8.028, 0.0], [2.375, 2.373, 38.486]], "species": ["Sn", "Sn", "Hf", "Hf", "Sn", "Sn", "Hf", "Hf", "Sn", "Sn", "Hf", "Hf", "As", "As", "Al", "As", "Hf", "As", "Al", "Al", "Al", "As", "As", "As", "As", "Al", "Al", "Al", "Al", "As", "As", "As", "As", "Al", "Al", "Al", "Al", "As", "As", "As", "As", "Al", "Al", "Al", "Al", "As", "As", "As", "As", "Al", "Al", "Al", "Al", "As", "As", "As", "As", "Al", "Al", "Al", "Al", "As", "As", "As", "As", "Al", "Al", "Al", "Al", "As", "As", "As", "As", "Al", "Al", "Al", "Hf", "As", "As", "Al", "As", "As", "Hf", "Hf", "Sn", "Sn", "Hf", "Hf", "Sn", "Sn", "Hf", "Hf", "Sn", "Sn", "Sn", "Sn", "Hf", "Hf", "Hf", "Hf", "Sn", "Sn", "Sn", "Sn", "Hf", "Hf", "Hf", "Hf", "Sn", "Sn"], "cartesian_positions_angstrom": [[7.341, 5.036, -16.028], [3.36, 1.031, -16.016], [0.374, 2.276, -16.035], [4.415, 6.258, -15.934], [6.056, 1.952, -14.263], [2.042, 6.006, -14.245], [7.284, 7.166, -14.057], [3.262, 3.212, -13.974], [1.37, 1.071, -13.656], [5.408, 5.045, -13.406], [0.212, 3.95, -13.184], [4.241, 7.961, -13.185], [7.885, 5.976, -11.44], [3.848, 1.939, -11.361], [2.228, 4.397, -11.21], [0.116, 2.042, -11.21], [1.77, 7.709, -11.18], [3.99, 6.152, -11.207], [5.971, 1.958, -10.005], [6.01, 6.009, -9.817], [2.024, 2.023, -9.531], [2.035, 4.2, -8.587], [6.014, 3.948, -8.531], [1.99, 7.842, -8.507], [6.013, 0.02, -8.487], [0.013, 4.022, -7.146], [4.01, 4.023, -7.115], [3.999, 8.011, -7.087], [8.024, 0.005, -7.075], [4.017, 6.01, -5.672], [4.001, 2.01, -5.692], [8.024, 6.009, -5.686], [8.04, 2.028, -5.691], [6.021, 2.007, -4.257], [6.021, 6.021, -4.257], [2.007, 2.007, -4.257], [2.007, 6.021, -4.257], [6.021, 4.014, -2.838], [6.021, 0.0, -2.838], [2.007, 4.014, -2.838], [2.007, 0.0, -2.838], [0.0, 0.0, -1.419], [0.0, 4.014, -1.419], [4.014, 0.0, -1.419], [4.014, 4.014, -1.419], [0.0, 2.007, 0.0], [0.0, 6.021, 0.0], [4.014, 2.007, 0.0], [4.014, 6.021, 0.0], [2.007, 6.021, 1.419], [2.007, 2.007, 1.419], [6.021, 6.021, 1.419], [6.021, 2.007, 1.419], [2.007, 0.0, 2.838], [2.007, 4.014, 2.838], [6.021, 0.0, 2.838], [6.021, 4.014, 2.838], [4.014, 4.014, 4.257], [4.014, 0.0, 4.257], [8.028, 4.014, 4.257], [8.028, 0.0, 4.257], [4.026, 6.023, 5.687], [4.025, 2.003, 5.673], [8.006, 6.007, 5.691], [8.026, 2.019, 5.692], [2.002, 6.022, 7.075], [2.025, 2.019, 7.088], [6.013, 2.012, 7.115], [6.014, 6.004, 7.147], [1.984, 0.006, 8.488], [2.187, 4.028, 8.508], [6.087, 0.006, 8.53], [5.826, 3.984, 8.588], [8.007, 3.991, 9.528], [4.025, 0.01, 9.813], [0.046, 0.045, 10.006], [2.331, 4.247, 11.183], [3.875, 2.024, 11.206], [7.977, 5.9, 11.207], [5.644, 3.773, 11.222], [0.064, 2.172, 11.358], [4.058, 6.164, 11.435], [6.073, 5.806, 13.184], [2.06, 1.781, 13.189], [4.982, 0.622, 13.405], [0.929, 4.661, 13.648], [6.83, 2.758, 13.986], [2.87, 6.764, 14.066], [4.024, 3.969, 14.237], [0.049, 7.99, 14.265], [3.78, 1.609, 15.942], [7.762, 5.647, 16.032], [0.982, 2.662, 16.02], [5.008, 6.716, 16.023], [1.844, 7.497, 16.856], [5.848, 3.463, 16.863], [2.885, 4.71, 17.013], [6.911, 0.698, 17.039], [1.782, 1.778, 18.693], [5.81, 5.792, 18.694], [0.526, 4.585, 18.806], [4.531, 0.591, 18.776], [3.813, 3.851, 19.673], [7.815, 7.875, 19.719], [6.622, 2.588, 19.805], [2.612, 6.605, 19.788], [3.695, 1.492, 21.458], [7.697, 5.504, 21.471], [0.907, 2.534, 21.633], [4.937, 6.568, 21.618]]}, "structure_relaxed_in_r2scan": {"lattice_angstrom": [[8.028, 0.0, 0.0], [0.0, 8.028, 0.0], [2.44, 2.4, 38.519]], "species": ["Sn", "Sn", "Hf", "Hf", "Sn", "Sn", "Hf", "Hf", "Sn", "Sn", "Hf", "Hf", "As", "As", "Al", "As", "Hf", "As", "Al", "Al", "Al", "As", "As", "As", "As", "Al", "Al", "Al", "Al", "As", "As", "As", "As", "Al", "Al", "Al", "Al", "As", "As", "As", "As", "Al", "Al", "Al", "Al", "As", "As", "As", "As", "Al", "Al", "Al", "Al", "As", "As", "As", "As", "Al", "Al", "Al", "Al", "As", "As", "As", "As", "Al", "Al", "Al", "Al", "As", "As", "As", "As", "Al", "Al", "Al", "Hf", "As", "As", "Al", "As", "As", "Hf", "Hf", "Sn", "Sn", "Hf", "Hf", "Sn", "Sn", "Hf", "Hf", "Sn", "Sn", "Sn", "Sn", "Hf", "Hf", "Hf", "Hf", "Sn", "Sn", "Sn", "Sn", "Hf", "Hf", "Hf", "Hf", "Sn", "Sn"], "cartesian_positions_angstrom": [[7.288, 4.99, -16.041], [3.315, 0.983, -16.033], [0.365, 2.27, -16.055], [4.41, 6.243, -15.926], [6.084, 1.987, -14.246], [2.063, 6.016, -14.236], [7.304, 7.132, -14.138], [3.256, 3.172, -14.022], [1.327, 1.063, -13.67], [5.364, 5.08, -13.392], [0.194, 3.954, -13.226], [4.236, 8.019, -13.211], [7.879, 6.008, -11.462], [3.832, 1.962, -11.341], [2.212, 4.367, -11.222], [0.162, 2.082, -11.186], [1.763, 7.722, -11.207], [3.98, 6.168, -11.185], [5.982, 1.966, -10.004], [6.018, 6.007, -9.827], [2.022, 2.027, -9.484], [2.045, 4.232, -8.589], [6.024, 3.953, -8.526], [2.0, 7.836, -8.501], [6.027, 0.022, -8.495], [0.028, 4.023, -7.151], [4.014, 4.024, -7.12], [4.008, 8.012, -7.097], [8.034, 0.015, -7.084], [4.02, 6.013, -5.669], [4.007, 2.01, -5.69], [8.026, 6.015, -5.686], [8.038, 2.032, -5.685], [6.021, 2.007, -4.257], [6.021, 6.021, -4.257], [2.007, 2.007, -4.257], [2.007, 6.021, -4.257], [6.021, 4.014, -2.838], [6.021, 0.0, -2.838], [2.007, 4.014, -2.838], [2.007, 0.0, -2.838], [0.0, 0.0, -1.419], [0.0, 4.014, -1.419], [4.014, 0.0, -1.419], [4.014, 4.014, -1.419], [0.0, 2.007, 0.0], [0.0, 6.021, 0.0], [4.014, 2.007, 0.0], [4.014, 6.021, 0.0], [2.007, 6.021, 1.419], [2.007, 2.007, 1.419], [6.021, 6.021, 1.419], [6.021, 2.007, 1.419], [2.007, 0.0, 2.838], [2.007, 4.014, 2.838], [6.021, 0.0, 2.838], [6.021, 4.014, 2.838], [4.014, 4.014, 4.257], [4.014, 0.0, 4.257], [8.028, 4.014, 4.257], [8.028, 0.0, 4.257], [4.021, 6.022, 5.684], [4.022, 2.0, 5.668], [8.004, 6.009, 5.684], [8.028, 2.014, 5.689], [1.995, 6.011, 7.082], [2.025, 2.013, 7.096], [6.013, 2.004, 7.116], [6.012, 5.99, 7.147], [1.988, -0.009, 8.489], [2.206, 4.019, 8.5], [6.085, -0.006, 8.52], [5.807, 3.971, 8.584], [8.014, 4.002, 9.478], [4.031, -0.005, 9.819], [0.044, 0.034, 9.997], [2.319, 4.249, 11.213], [3.871, 2.029, 11.179], [7.954, 5.858, 11.181], [5.673, 3.796, 11.213], [0.05, 2.185, 11.329], [4.032, 6.162, 11.454], [6.078, 5.816, 13.219], [2.012, 1.774, 13.2], [4.947, 0.648, 13.389], [0.941, 4.686, 13.663], [6.864, 2.754, 13.997], [2.895, 6.736, 14.136], [4.015, 3.937, 14.218], [0.015, 7.961, 14.249], [3.777, 1.594, 15.929], [7.755, 5.638, 16.035], [1.006, 2.684, 16.023], [5.04, 6.746, 16.034], [1.835, 7.506, 16.868], [5.833, 3.469, 16.85], [2.896, 4.748, 17.007], [6.936, 0.73, 17.062], [1.769, 1.783, 18.721], [5.79, 5.794, 18.73], [0.551, 4.621, 18.816], [4.552, 0.632, 18.782], [3.796, 3.85, 19.667], [7.806, 7.873, 19.738], [6.641, 2.621, 19.792], [2.632, 6.65, 19.776], [3.687, 1.497, 21.473], [7.698, 5.505, 21.479], [0.925, 2.564, 21.649], [4.962, 6.604, 21.653]]}}, {"contact_face": "(100)", "contact_strains_percent": [0.6, 0.6], "area_angstrom2": 64.4, "formula": "Al32As35Hf20Sn16", "electron_barrier_eV": 0.62, "hole_barrier_eV": 1.37, "interface_energy_J_per_m2": 0.67, "rough_electron_barriers_at_the_semiconductors_upper_and_lower_faces_from_the_field_in_its_middle_eV": [0.94, 0.3], "k_mesh": [4, 4, 1], "largest_force_eV_per_angstrom": 0.089, "relaxation_settled": true, "thickest_mixed_layer_angstrom": 0.1, "contact_atoms": 36, "contact_atoms_over_3.6_angstrom_from_the_semiconductors": 18, "structure_from_the_learned_potential": {"lattice_angstrom": [[8.028, 0.0, 0.0], [0.0, 8.028, 0.0], [1.708, 1.375, 35.914]], "species": ["Sn", "Sn", "Hf", "Hf", "Sn", "Sn", "Hf", "Hf", "Hf", "Hf", "As", "As", "As", "As", "Al", "Al", "Al", "Al", "As", "As", "As", "As", "Al", "Al", "Al", "Al", "As", "As", "As", "As", "Al", "Al", "Al", "Al", "As", "As", "As", "As", "Al", "Al", "Al", "Al", "As", "As", "As", "As", "Al", "Al", "Al", "Al", "As", "As", "As", "As", "Al", "Al", "Al", "Al", "As", "As", "As", "As", "Al", "Al", "Al", "Al", "As", "As", "As", "As", "Al", "Al", "Al", "As", "Al", "As", "Hf", "Hf", "As", "Hf", "Hf", "Sn", "Sn", "Hf", "Sn", "Sn", "Hf", "Hf", "Hf", "Sn", "Sn", "Sn", "Sn", "Hf", "Hf", "Hf", "Hf", "Sn", "Sn", "Sn", "Sn", "Hf", "Hf"], "cartesian_positions_angstrom": [[6.161, 5.334, -14.614], [2.147, 1.304, -14.637], [1.0, 6.568, -14.445], [5.006, 2.554, -14.479], [7.123, 0.696, -13.75], [3.122, 4.706, -13.751], [4.257, 7.578, -13.461], [0.243, 3.562, -13.469], [5.631, 4.251, -11.978], [1.611, 0.242, -11.978], [0.158, 5.848, -11.665], [4.163, 1.838, -11.676], [7.942, 2.162, -11.204], [3.93, 6.167, -11.201], [2.11, 2.151, -9.99], [6.124, 6.164, -9.99], [1.915, 5.91, -9.882], [5.924, 1.897, -9.89], [5.987, 4.04, -8.627], [1.974, 0.028, -8.626], [2.042, 3.994, -8.438], [6.056, 8.009, -8.442], [7.987, 3.993, -7.126], [3.974, 8.008, -7.127], [4.06, 4.035, -7.073], [0.046, 0.022, -7.074], [4.01, 6.034, -5.683], [4.018, 1.994, -5.711], [8.031, 6.008, -5.712], [8.023, 2.019, -5.682], [6.021, 2.007, -4.257], [6.021, 6.021, -4.257], [2.007, 2.007, -4.257], [2.007, 6.021, -4.257], [6.021, 4.014, -2.838], [6.021, 0.0, -2.838], [2.007, 4.014, -2.838], [2.007, 0.0, -2.838], [0.0, 0.0, -1.419], [0.0, 4.014, -1.419], [4.014, 0.0, -1.419], [4.014, 4.014, -1.419], [0.0, 2.007, 0.0], [0.0, 6.021, 0.0], [4.014, 2.007, 0.0], [4.014, 6.021, 0.0], [2.007, 6.021, 1.419], [2.007, 2.007, 1.419], [6.021, 6.021, 1.419], [6.021, 2.007, 1.419], [2.007, 0.0, 2.838], [2.007, 4.014, 2.838], [6.021, 0.0, 2.838], [6.021, 4.014, 2.838], [4.014, 4.014, 4.257], [4.014, 0.0, 4.257], [8.028, 4.014, 4.257], [8.028, 0.0, 4.257], [4.022, 6.012, 5.676], [4.012, 2.019, 5.627], [7.977, 6.012, 5.744], [8.073, 2.008, 5.707], [6.0, 1.985, 7.029], [2.019, 5.958, 7.082], [2.085, 2.062, 7.127], [5.952, 6.043, 7.212], [2.291, 8.007, 8.396], [5.783, 3.903, 8.512], [5.853, 0.105, 8.586], [2.09, 4.031, 8.634], [0.139, 0.2, 9.368], [7.862, 3.9, 9.672], [4.276, 3.26, 10.451], [7.946, 6.214, 10.723], [3.116, 7.856, 10.733], [0.398, 1.947, 11.277], [5.913, 0.493, 11.345], [2.014, 4.718, 11.426], [4.487, 5.763, 11.451], [2.831, 1.894, 12.684], [6.778, 5.913, 13.031], [1.692, 7.141, 13.158], [5.663, 3.002, 13.092], [7.777, 1.086, 14.011], [4.991, 8.01, 14.094], [1.064, 3.922, 14.09], [3.764, 5.132, 14.109], [6.624, 4.026, 15.699], [2.634, -0.004, 15.81], [7.818, 6.759, 15.828], [3.771, 2.701, 15.697], [4.543, 6.003, 16.808], [0.499, 1.997, 16.749], [1.81, 4.85, 16.916], [5.792, 0.834, 16.918], [6.913, 5.951, 18.519], [2.909, 1.937, 18.457], [1.783, 7.223, 18.672], [5.785, 3.221, 18.603], [1.002, 3.936, 19.603], [5.007, 7.971, 19.616], [7.732, 1.061, 19.585], [3.718, 5.067, 19.605]]}, "structure_relaxed_in_r2scan": {"lattice_angstrom": [[8.028, 0.0, 0.0], [0.0, 8.028, 0.0], [1.747, 1.386, 35.94]], "species": ["Sn", "Sn", "Hf", "Hf", "Sn", "Sn", "Hf", "Hf", "Hf", "Hf", "As", "As", "As", "As", "Al", "Al", "Al", "Al", "As", "As", "As", "As", "Al", "Al", "Al", "Al", "As", "As", "As", "As", "Al", "Al", "Al", "Al", "As", "As", "As", "As", "Al", "Al", "Al", "Al", "As", "As", "As", "As", "Al", "Al", "Al", "Al", "As", "As", "As", "As", "Al", "Al", "Al", "Al", "As", "As", "As", "As", "Al", "Al", "Al", "Al", "As", "As", "As", "As", "Al", "Al", "Al", "As", "Al", "As", "Hf", "Hf", "As", "Hf", "Hf", "Sn", "Sn", "Hf", "Sn", "Sn", "Hf", "Hf", "Hf", "Sn", "Sn", "Sn", "Sn", "Hf", "Hf", "Hf", "Hf", "Sn", "Sn", "Sn", "Sn", "Hf", "Hf"], "cartesian_positions_angstrom": [[6.13, 5.376, -14.602], [2.114, 1.357, -14.633], [0.964, 6.598, -14.491], [4.974, 2.578, -14.519], [7.083, 0.718, -13.766], [3.076, 4.725, -13.771], [4.248, 7.586, -13.49], [0.236, 3.577, -13.494], [5.573, 4.241, -12.004], [1.563, 0.248, -12.013], [0.178, 5.815, -11.688], [4.179, 1.796, -11.7], [7.962, 2.218, -11.203], [3.968, 6.231, -11.196], [2.138, 2.148, -9.978], [6.166, 6.157, -9.977], [1.936, 5.9, -9.913], [5.934, 1.878, -9.916], [5.99, 4.026, -8.619], [1.978, 0.018, -8.617], [2.047, 3.998, -8.43], [6.062, 8.008, -8.43], [7.987, 3.982, -7.136], [3.974, 7.997, -7.135], [4.068, 4.032, -7.071], [0.056, 0.019, -7.07], [4.012, 6.031, -5.669], [4.019, 1.987, -5.701], [8.032, 6.0, -5.702], [8.027, 2.018, -5.668], [6.021, 2.007, -4.257], [6.021, 6.021, -4.257], [2.007, 2.007, -4.257], [2.007, 6.021, -4.257], [6.021, 4.014, -2.838], [6.021, 0.0, -2.838], [2.007, 4.014, -2.838], [2.007, 0.0, -2.838], [0.0, 0.0, -1.419], [0.0, 4.014, -1.419], [4.014, 0.0, -1.419], [4.014, 4.014, -1.419], [0.0, 2.007, 0.0], [0.0, 6.021, 0.0], [4.014, 2.007, 0.0], [4.014, 6.021, 0.0], [2.007, 6.021, 1.419], [2.007, 2.007, 1.419], [6.021, 6.021, 1.419], [6.021, 2.007, 1.419], [2.007, 0.0, 2.838], [2.007, 4.014, 2.838], [6.021, 0.0, 2.838], [6.021, 4.014, 2.838], [4.014, 4.014, 4.257], [4.014, 0.0, 4.257], [8.028, 4.014, 4.257], [8.028, 0.0, 4.257], [4.019, 6.011, 5.671], [4.031, 2.018, 5.618], [7.972, 6.014, 5.722], [8.085, 2.007, 5.69], [6.022, 1.982, 7.034], [2.004, 5.966, 7.083], [2.1, 2.067, 7.115], [5.954, 6.029, 7.214], [2.286, 8.02, 8.388], [5.801, 3.894, 8.521], [5.849, 0.088, 8.563], [2.106, 4.025, 8.602], [0.126, 0.17, 9.37], [7.905, 3.881, 9.666], [4.302, 3.217, 10.478], [7.982, 6.213, 10.765], [3.182, 7.858, 10.724], [0.427, 1.925, 11.305], [5.957, 0.526, 11.381], [2.049, 4.674, 11.439], [4.514, 5.722, 11.446], [2.824, 1.894, 12.693], [6.74, 5.933, 13.037], [1.636, 7.135, 13.152], [5.611, 2.995, 13.111], [7.74, 1.084, 14.068], [4.921, 8.025, 14.093], [1.006, 3.946, 14.089], [3.715, 5.127, 14.11], [6.598, 3.98, 15.689], [2.582, -0.008, 15.824], [7.75, 6.743, 15.842], [3.736, 2.703, 15.737], [4.563, 6.013, 16.782], [0.491, 2.018, 16.785], [1.805, 4.871, 16.902], [5.786, 0.849, 16.906], [6.9, 5.943, 18.55], [2.885, 1.925, 18.486], [1.759, 7.214, 18.674], [5.774, 3.209, 18.62], [1.026, 3.99, 19.624], [5.026, 8.024, 19.638], [7.756, 1.094, 19.602], [3.749, 5.123, 19.594]]}}], "notes_on_the_results": {"notes": ["in cells 1 and 2 the two interfaces together are rich in the semiconductor's anions, as the search could choose among a face's endings and add atoms; a real contact with fewer to draw on could have another barrier", "the search could add or remove atoms at the chemical potentials given, as if from a reservoir, and the interface energy includes what that gained; had the two crystals been their only source, with pure elements left over, the same cells would give 1.00 J/m², or less if those elements reacted in turn"]}, "run_times": ["structure search with the learned potential PET-MAD, 2 runs (103 to 110 atoms): 611 to 650 s each on 16 vCPUs (AMD EPYC).", "r²SCAN relaxation in our DFT code, 2 runs (103 to 110 atoms): 145 to 320 s each on 16 vCPUs (Intel Xeon).", "r²SCAN single point in our DFT code (110 atoms): 918 s on 16 vCPUs (AMD EPYC).", "r²SCAN single point in our DFT code (103 atoms): 149 s on 16 vCPUs (AMD EPYC)."]}